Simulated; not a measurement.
{"material": "amorphous SiO₂/largely crystalline HfO₂ with an oxide layer of Dy, at 10.9×10¹⁴ cations/cm²", "family": "thinner and thicker dipole layers between amorphous silica and largely crystalline hafnia", "design": {"dopant": "Dy", "codopant": null, "share": 50, "cations": 12}, "added_cations_1e14_per_cm2": {"Dy": 10.88}, "method": "Learned potentials made this structure. NEP89 quenched the two films, and PET-MAD relaxed them, and then, with every mass set to 25 u, melted the middle of the stack at 5000 K, held it at 3200 K for 4.5 ps, cooled it to 1400 K in 9 ps and then to 100 K, and relaxed it. r²SCAN in our DFT code at 500 eV (PAW, Γ point, dipole correction) then relaxed it for up to 12 steps, towards 0.12 eV/Å. Atoms tagged 0 stayed where the potentials put them, and those tagged 2 moved as one body. The undoped stacks' and crystalline oxides' values were calculated beforehand in our DFT code, with the same PAW files. A threshold shift is the vacuum step of a blank, which is the same stack with a layer of HfO₂, less this stack's. The learned potential is poor for open 4f shells, so it melted Y in place of Dy, and only the DFT relaxation tells the two apart. There Dy is trivalent, with its 4f electrons held in the core, so their levels are left out of the gap. The blank's layer has as many cations as this one. What HSE06 adds to the blank is taken from a blank with eight. No cell was tested for whether bonds still join the silica to the hafnia.", "check_against_measurements": "At this dose the method failed its check. With La, Al and Y, mean shifts from the blank were 0.37 V off, where predicting no shift gives 0.29, though the three came out in the measured order. From the stack with no layer, which wasn't the check's zero, they were 0.20 V off. The measured values were interpolated or scaled from other doses, and the other elements and quantities are unchecked at this one. Measured with Dy alone, in other stacks: about −0.25 V from a 1 nm cap, of which an unknown share reached the interface (Van Elshocht et al., Journal of Vacuum Science and Technology B 27, 209, 2009).", "limits": "There is no silicon channel, gate metal or fixed charge, and the layer was put at the interface by hand. The potentials have no explicit long-range electrostatics. PET-MAD's energies favour large dipoles more than r²SCAN's do, so it probably exaggerates differences between layers. The slab's free faces can set its gap. The melt's height is fixed by an assumed volume for each oxide, which the added thickness mostly repeats.", "note": "This is one small glass. Its step scatters from glass to glass by 0.6 to 1.2 V, depending on the layer, so only the mean of many is a prediction. A state's shares are as our DFT code divides it among the atoms, and another division would give other shares.", "caution": "Some of these results are doubtful; see the notes after them.", "zero_of_the_shifts": "The blank only adds HfO₂ to HfO₂, which should shift nothing, yet its vacuum step lies 0.41 ± 0.05 V from that of the stack with no layer, for an unknown cause. So the zero of these shifts is unsure by about that much, and those from the blank were mostly more negative than the measured ones.", "threshold_shift_of_all_cells_V": {"mean": -0.648, "standard_error": 0.07, "cells": 127, "mean_from_the_stack_with_no_layer": -0.243}, "r2SCAN": {"vacuum_step_hafnia_less_silica_eV": -0.683, "slab_gap_eV": 3.909, "highest_filled_state_shares": {"O": 0.94, "Si": 0.0, "Hf": 0.04, "Dy": 0.02}, "lowest_empty_state_shares": {"O": 0.54, "Si": 0.08, "Hf": 0.0, "Dy": 0.38}, "threshold_shift_V": -1.248, "largest_force_left_eV_per_angstrom": 0.077, "dopants": {"Dy": {"effective_coordination_number": 5.41, "oxygen_bond_angstrom": 2.265, "share_of_its_oxygens_on_Si": 0.5, "share_of_its_oxygens_on_Hf": 0.48}}, "Si_O_Si_bridges": 38, "oxygens_on_one_Si": 20, "O_O_bonds": 0}, "structure_from_the_learned_potentials": {"cell_angstrom": [10.5, 10.5, 30.0], "elements": "O O O Si O Si O Si O O O Si Si O Si O Si O O Si O O O Si Si O O O Si Si O Si O Si O Si O Si O Si O O Si O Si O O O O Si O O O O O O O O O O Si O Si O Si O O O O O Si O O O O O Hf O Hf Hf Hf Hf O O O O Hf O O Hf O O Hf O O Hf O O Hf O O O Hf O O O O Hf O Hf Hf O O O Hf O Hf O Hf O Hf O O Hf O O O O O O O O O O Hf Hf O Hf O Hf O O Hf O Dy O O Dy Dy Dy O O O Dy O Dy O O O Dy Dy Dy Dy O O Dy Dy O O O O O O O", "tags": "000101100101110000010110110111000110101010011011010010101100001101010001111121112211212122222212221121112121221222111212111222212112112122122112111111111111111111111111111111", "positions_angstrom": [[5.747, 2.725, 7.379], [1.735, 3.892, 5.41], [0.318, 4.396, 7.557], [6.269, 3.006, 8.908], [6.294, 5.914, 7.239], [6.156, 10.247, 16.276], [10.224, 5.214, 10.207], [0.259, 4.372, 5.929], [9.318, 0.576, 5.148], [4.746, 6.445, 10.278], [5.131, 6.697, 5.143], [9.483, 2.806, 12.375], [0.851, 4.855, 9.047], [1.596, 5.674, 12.103], [8.843, 1.992, 5.809], [10.344, 5.91, 5.526], [7.461, 5.685, 8.341], [9.013, 8.357, 5.788], [1.593, 8.544, 7.512], [8.148, 1.194, 10.396], [6.5, 4.325, 5.188], [7.939, 10.352, 11.225], [6.236, 9.014, 17.366], [5.953, 2.95, 5.79], [1.545, 7.93, 9.038], [0.926, 7.311, 18.956], [3.918, 0.04, 8.375], [8.236, 2.453, 11.448], [0.034, 5.489, 11.812], [4.228, 8.967, 8.714], [9.634, 3.344, 5.319], [9.035, 6.769, 5.99], [1.346, 0.962, 8.181], [1.876, 2.459, 10.996], [9.668, 6.776, 12.386], [6.416, 5.857, 5.61], [0.462, 8.449, 10.149], [2.049, 9.017, 6.03], [6.999, 1.603, 9.353], [10.226, 0.905, 8.212], [7.324, 6.734, 9.606], [4.352, 7.884, 7.482], [3.193, 3.701, 6.138], [1.632, 6.292, 8.892], [5.974, 7.408, 10.344], [0.735, 9.336, 5.172], [5.59, 8.823, 9.575], [4.456, 5.904, 13.139], [9.304, 1.963, 7.378], [2.127, 4.115, 16.237], [8.743, 6.346, 7.563], [9.842, 10.011, 7.485], [1.792, 3.679, 9.802], [4.4, 3.028, 5.225], [9.713, 4.366, 12.651], [3.531, 5.275, 6.619], [5.201, 3.536, 9.961], [2.358, 0.977, 10.702], [7.236, 1.981, 5.474], [2.794, 10.474, 6.137], [9.833, 9.723, 5.885], [7.792, 6.409, 5.035], [9.327, 7.427, 13.931], [0.383, 2.326, 11.69], [3.943, 6.858, 6.245], [9.634, 0.984, 9.701], [7.516, 4.09, 8.658], [2.243, 2.496, 16.088], [2.828, 7.73, 5.432], [3.059, 2.506, 7.26], [2.815, 0.906, 7.49], [9.518, 2.068, 13.802], [7.753, 10.142, 19.474], [5.889, 5.473, 17.84], [0.136, 4.786, 19.948], [5.527, 5.575, 20.943], [0.455, 5.573, 24.535], [0.303, 10.166, 19.859], [4.045, 6.435, 17.248], [9.02, 3.865, 18.925], [2.206, 8.238, 23.43], [7.454, 5.574, 24.535], [9.182, 5.254, 17.424], [1.966, 9.893, 17.44], [7.456, 6.826, 22.951], [3.696, 5.431, 19.1], [9.204, 8.237, 23.433], [2.225, 7.188, 16.408], [7.453, 4.102, 23.147], [5.702, 2.986, 23.437], [0.454, 9.352, 23.147], [9.203, 4.426, 24.962], [7.456, 0.321, 24.541], [7.452, 1.575, 22.959], [7.181, 7.514, 19.161], [0.455, 0.32, 24.541], [5.709, 9.674, 24.962], [2.204, 4.424, 24.964], [3.898, 6.76, 20.768], [2.187, 2.712, 21.275], [7.457, 9.355, 23.144], [5.692, 8.092, 21.256], [0.518, 6.6, 20.85], [3.962, 8.052, 19.065], [5.699, 1.618, 24.913], [9.32, 2.606, 21.277], [2.203, 6.866, 24.902], [0.234, 6.606, 17.119], [5.704, 6.869, 24.904], [3.953, 5.574, 24.533], [2.145, 4.131, 19.592], [3.951, 4.1, 23.144], [9.202, 9.672, 24.965], [9.206, 1.616, 24.913], [6.03, 9.166, 19.408], [5.686, 2.866, 21.276], [7.363, 6.663, 20.898], [2.202, 1.614, 24.915], [1.993, 9.143, 19.306], [5.702, 4.428, 24.959], [0.425, 1.583, 20.47], [10.145, 10.349, 15.776], [7.13, 2.945, 18.854], [2.202, 2.983, 23.44], [0.454, 6.825, 22.949], [3.955, 6.826, 22.949], [2.207, 9.672, 24.96], [7.842, 4.946, 20.104], [9.207, 6.867, 24.907], [1.414, 2.382, 18.906], [9.232, 7.505, 21.26], [0.454, 1.574, 22.958], [4.043, 2.89, 19.199], [5.487, 0.329, 20.459], [9.202, 2.986, 23.438], [4.069, 1.644, 20.884], [3.951, 1.575, 22.957], [5.707, 8.238, 23.43], [1.613, 0.271, 13.63], [3.957, 0.321, 24.54], [3.959, 9.354, 23.146], [2.942, 0.323, 19.841], [5.704, 4.233, 19.418], [0.454, 4.1, 23.147], [9.302, 10.293, 17.887], [7.924, 6.97, 14.602], [2.61, 8.329, 13.493], [5.835, 7.566, 13.842], [3.12, 1.286, 17.702], [1.465, 9.271, 15.299], [1.273, 4.507, 14.92], [2.722, 3.078, 12.25], [3.573, 4.844, 16.089], [2.534, 6.25, 14.111], [2.146, 8.081, 21.212], [8.774, 8.436, 11.054], [9.379, 8.017, 17.279], [6.338, 9.66, 14.734], [6.678, 7.802, 11.753], [1.362, 2.33, 13.992], [2.034, 9.629, 11.823], [7.367, 6.92, 17.013], [3.951, 4.79, 11.304], [9.475, 1.842, 18.927], [9.2, 8.933, 13.292], [8.518, 0.206, 14.489], [7.46, 1.507, 20.564], [2.278, 5.514, 21.146], [1.467, 4.721, 17.601], [7.597, 0.525, 16.473], [0.106, 7.234, 14.919], [5.254, 7.108, 15.868], [2.952, 8.527, 9.7], [4.833, 0.58, 16.632]]}, "structure_after_r2SCAN": {"cell_angstrom": [10.5, 10.5, 30.0], "elements": "O O O Si O Si O Si O O O Si Si O Si O Si O O Si O O O Si Si O O O Si Si O Si O Si O Si O Si O Si O O Si O Si O O O O Si O O O O O O O O O O Si O Si O Si O O O O O Si O O O O O Hf O Hf Hf Hf Hf O O O O Hf O O Hf O O Hf O O Hf O O Hf O O O Hf O O O O Hf O Hf Hf O O O Hf O Hf O Hf O Hf O O Hf O O O O O O O O O O Hf Hf O Hf O Hf O O Hf O Dy O O Dy Dy Dy O O O Dy O Dy O O O Dy Dy Dy Dy O O Dy Dy O O O O O O O", "tags": "000101100101110000010110110111000110101010011011010010101100001101010001111121112211212122222212221121112121221222111212111222212112112122122112111111111111111111111111111111", "positions_angstrom": [[5.747, 2.725, 7.379], [1.735, 3.892, 5.41], [0.318, 4.396, 7.557], [6.275, 3.007, 8.9], [6.294, 5.914, 7.239], [6.306, 10.2, 15.982], [10.239, 5.167, 10.082], [0.259, 4.372, 5.929], [9.318, 0.576, 5.148], [4.827, 6.534, 10.171], [5.131, 6.697, 5.143], [9.578, 2.932, 12.208], [0.918, 4.866, 8.994], [1.627, 5.833, 11.876], [8.843, 1.992, 5.809], [10.344, 5.91, 5.526], [7.461, 5.685, 8.341], [9.013, 8.357, 5.788], [1.593, 8.544, 7.512], [8.139, 1.3, 10.435], [6.5, 4.325, 5.188], [7.974, 10.615, 11.499], [6.606, 8.947, 17.012], [5.953, 2.95, 5.79], [1.596, 7.933, 9.024], [1.057, 7.141, 18.588], [3.918, 0.04, 8.375], [8.331, 2.71, 11.237], [0.068, 5.576, 11.639], [4.273, 8.982, 8.684], [9.634, 3.344, 5.319], [9.035, 6.769, 5.99], [1.346, 0.962, 8.181], [1.965, 2.503, 10.885], [9.591, 6.818, 12.081], [6.416, 5.857, 5.61], [0.525, 8.496, 10.106], [2.049, 9.017, 6.03], [6.976, 1.594, 9.37], [10.226, 0.905, 8.212], [7.386, 6.76, 9.566], [4.352, 7.884, 7.482], [3.193, 3.701, 6.138], [1.692, 6.306, 8.854], [6.063, 7.483, 10.252], [0.735, 9.336, 5.172], [5.683, 8.893, 9.464], [4.511, 5.906, 12.93], [9.304, 1.963, 7.378], [2.287, 4.05, 15.935], [8.743, 6.346, 7.563], [9.842, 10.011, 7.485], [1.918, 3.731, 9.7], [4.4, 3.028, 5.225], [9.886, 4.453, 12.586], [3.531, 5.275, 6.619], [5.195, 3.55, 9.92], [2.47, 1.029, 10.606], [7.236, 1.981, 5.474], [2.794, 10.474, 6.137], [9.833, 9.723, 5.885], [7.792, 6.409, 5.035], [9.381, 7.426, 13.658], [0.425, 2.389, 11.46], [3.943, 6.858, 6.245], [9.559, 0.836, 9.684], [7.516, 4.09, 8.658], [2.426, 2.438, 15.772], [2.828, 7.73, 5.432], [3.059, 2.506, 7.26], [2.815, 0.906, 7.49], [9.579, 2.122, 13.587], [7.895, 9.928, 19.247], [5.994, 5.292, 17.461], [0.254, 4.632, 19.6], [5.667, 5.404, 20.568], [0.595, 5.384, 24.143], [0.387, 9.961, 19.431], [4.17, 6.337, 16.972], [9.164, 3.666, 18.576], [2.346, 8.049, 23.038], [7.594, 5.385, 24.143], [9.32, 5.078, 17.079], [2.088, 9.764, 17.078], [7.595, 6.637, 22.56], [3.836, 5.264, 18.768], [9.344, 8.048, 23.041], [2.315, 7.079, 16.077], [7.592, 3.913, 22.755], [5.841, 2.797, 23.045], [0.593, 9.164, 22.756], [9.342, 4.237, 24.57], [7.595, 0.133, 24.149], [7.592, 1.386, 22.568], [7.282, 7.314, 18.776], [0.594, 0.132, 24.15], [5.848, 9.486, 24.571], [2.344, 4.235, 24.573], [4.04, 6.594, 20.4], [2.308, 2.539, 20.898], [7.597, 9.166, 22.752], [5.826, 7.923, 20.865], [0.645, 6.43, 20.475], [4.107, 7.884, 18.648], [5.839, 1.429, 24.522], [9.465, 2.446, 20.878], [2.342, 6.677, 24.511], [0.363, 6.428, 16.763], [5.844, 6.68, 24.513], [4.093, 5.385, 24.141], [2.272, 3.971, 19.271], [4.09, 3.912, 22.753], [9.342, 9.484, 24.574], [9.345, 1.427, 24.522], [6.172, 9.005, 19.037], [5.811, 2.688, 20.884], [7.5, 6.475, 20.512], [2.341, 1.425, 24.524], [2.083, 8.978, 18.931], [5.841, 4.239, 24.567], [0.553, 1.368, 20.084], [10.173, 10.314, 15.462], [7.262, 2.768, 18.482], [2.342, 2.794, 23.048], [0.594, 6.636, 22.558], [4.094, 6.637, 22.558], [2.346, 9.483, 24.568], [7.965, 4.759, 19.718], [9.346, 6.678, 24.515], [1.466, 2.253, 18.535], [9.363, 7.319, 20.868], [0.594, 1.385, 22.566], [4.137, 2.727, 18.825], [5.562, 0.17, 20.009], [9.342, 2.797, 23.047], [4.183, 1.478, 20.506], [4.091, 1.386, 22.566], [5.847, 8.049, 23.039], [1.628, 0.232, 13.427], [4.096, 0.132, 24.149], [4.098, 9.165, 22.755], [2.959, 0.185, 19.52], [5.837, 4.058, 19.041], [0.594, 3.912, 22.756], [9.304, 10.121, 17.531], [7.972, 7.015, 14.315], [2.875, 8.353, 13.32], [5.796, 7.623, 13.632], [3.187, 1.151, 17.378], [1.467, 9.186, 15.042], [1.313, 4.48, 14.719], [2.736, 3.15, 12.165], [3.694, 4.808, 15.698], [2.604, 6.236, 13.904], [2.292, 7.92, 20.817], [8.837, 8.684, 10.95], [9.542, 7.86, 16.906], [6.404, 9.681, 14.421], [6.768, 7.971, 11.622], [1.377, 2.291, 13.81], [2.161, 9.633, 11.693], [7.504, 6.754, 16.666], [3.939, 4.863, 11.134], [9.556, 1.62, 18.577], [9.388, 8.96, 13.074], [8.552, 0.246, 14.14], [7.584, 1.342, 20.203], [2.41, 5.356, 20.796], [1.656, 4.613, 17.319], [7.678, 0.583, 16.131], [0.212, 7.142, 14.542], [5.388, 7.09, 15.659], [3.014, 8.518, 9.668], [4.945, 0.397, 16.446]]}, "notes_on_the_results": {"known_limit": "Where our DFT code holds a lanthanide's 4f shell in the core, it uses pslibrary's PAW files with an added f projector. That projector was set by agreement with VASP, so a repeat in VASP isn't wholly independent. "}, "run_times": ["melt and quench of 2 cells with the learned potential PET-MAD, 64 runs (174 atoms): 2,479 to 5,408 s each on 4 vCPUs (AMD EPYC, Intel Xeon).", "r²SCAN relaxation in our DFT code, 127 runs (174 atoms): 151 to 1,354 s each on 16 vCPUs (AMD EPYC, Intel Xeon).", "HSE06 single point in our DFT code, 4 runs (174 atoms): 646 to 1,273 s each on 16 vCPUs (AMD EPYC, Intel Xeon)."]}